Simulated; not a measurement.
{"formula": "CsRb2AlS3", "space_group": "C2/m", "property": "effective masses", "method": {"name": "r²SCAN+rVV10 without spin–orbit coupling or phonons, as the bare bands' conductivity masses, averaged over each edge's carriers at 300 K", "program": "The DFT code and BoltzTraP2 26.3.1", "known_error": "We have no test on bands as narrow as its holes', whose masses depend strongly on the functional, and whose real carriers often hop as small polarons, while in our tests the electrons' masses of 12 semiconductors were 8% off HSE06's."}, "notes": ["A carrier's mass is the harmonic mean over directions.", "The distance to the next band is the least at one k-point, among the states within 0.1 eV of the edge.", "A density-of-states mass gives the effective density of states at 300 K, and can lie under the conductivity mass where a band isn't parabolic.", "The remaining notes are on the crystal's structure and ground state.", "The gap in r²SCAN+rVV10 is typically 20 to 30% too narrow, by our tests."], "values": {"electron_mass_mₑ": 0.36, "electron_masses_by_direction_mₑ": {"at 8° from [101]": 0.33, "along b": 0.36, "at 4° from [10−1]": 0.4}, "electron_density_of_states_mass_mₑ": 0.35, "effective_density_of_conduction_states_at_300_K_per_cm3": 5.3e+18, "conduction_bottom_at": "Γ", "distance_to_the_next_conduction_band_eV": 1.11, "hole_mass_mₑ": 6.3, "hole_masses_by_direction_mₑ": {"at 17° from the normal to the ab plane": 5.3, "along b": 5.5, "at 17° from a": 9.1}, "hole_density_of_states_mass_mₑ": 5.4, "effective_density_of_valence_states_at_300_K_per_cm3": 3.2e+20, "valence_top_at": "Γ", "distance_to_the_next_valence_band_eV": 0.01}, "structure": {"cell": {"a": 8.644, "b": 13.082, "c": 8.068, "beta": 105.12}, "sites": [["Cs", "4g", 0, 0.2225, 0], ["Rb", "4h", 0, 0.3214, 0.5], ["Rb", "4i", 0.1123, 0, 0.356], ["Al", "4i", 0.3458, 0, 0.844], ["S", "4i", 0.3817, 0, 0.1396], ["S", "8j", 0.2218, 0.1386, 0.7135]], "relaxed_in": "r²SCAN+rVV10", "starting_structure": "a calculated one, made by putting other elements into a structure from the Materials Project or the Crystallography Open Database and relaxing it with the learned potential PET-OMat"}, "ground_state": {"method": "r²SCAN+rVV10", "program": "dft", "energy_above_hull_meV_per_atom": 0, "magnetic_order": "none"}, "run_times": {"this_property": ["r²SCAN+rVV10 single point with band energies, 6 runs (14 atoms, 3×3×3 k-mesh): from 5 s (bands at 53 k-points) to 22 s (bands at 320 k-points) on 16 vCPUs, summing to 81 s.", "BoltzTraP2, band interpolation and Boltzmann transport (14 atoms, 7 bands, 431 irreducible k-points): 15 s on 4 vCPUs (Intel Xeon).", "Together these used 23 vCPU-minutes."]}}